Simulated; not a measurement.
{"material": "amorphous SiO₂/largely crystalline HfO₂ with an oxide layer of 75% Pm and 25% Ce", "family": "dipole layers between amorphous silica and largely crystalline hafnia", "design": {"dopant": "Ce", "codopant": "Pm", "share": 75}, "added_cations_1e14_per_cm2": {"Ce": 1.81, "Pm": 5.44}, "method": "Learned potentials made this structure. NEP89 quenched the two films, and PET-MAD relaxed them, and then, with every mass set to 25 u, melted the middle of the stack at 5000 K, held it at 3200 K for 4.5 ps, cooled it to 1400 K in 9 ps and then to 100 K, and relaxed it. r²SCAN in our DFT code at 500 eV (PAW, Γ point, dipole correction) then relaxed it for up to 12 steps, towards 0.12 eV/Å. Atoms tagged 0 stayed where the potentials put them, and those tagged 2 moved as one body. The undoped stacks' and crystalline oxides' values were calculated beforehand in our DFT code, with the same PAW files. A threshold shift is the vacuum step of a blank, which is the same stack with a layer of HfO₂, less this stack's. The learned potential is poor for open 4f shells, so it melted La in place of Pm, and only the DFT relaxation tells the two apart. There Pm is trivalent, with its 4f electrons held in the core, so their levels are left out of the gap.", "check_against_measurements": "This method missed its check: for six elements, differences between mean shifts were 0.32 V off, where 0.25 was allowed and predicting no change gives 0.44. That supports a large change's direction, and not its size. The other quantities are unchecked. No measured shift was compared for Ce. No measured shift was compared for Pm.", "limits": "There is no silicon channel, gate metal or fixed charge, and the layer was put at the interface by hand. The potentials have no explicit long-range electrostatics. PET-MAD's energies favour large dipoles more than r²SCAN's do, so it probably exaggerates differences between layers. The slab's free faces can set its gap. The melt's height is fixed by an assumed volume for each oxide, which the added thickness mostly repeats.", "note": "This is one small glass. Its step scatters from glass to glass by 0.6 to 1.2 V, depending on the layer, so only the mean of many is a prediction. A state's shares are as our DFT code divides it among the atoms, and another division would give other shares.", "caution": "Some of these results are doubtful; see the notes after them.", "zero_of_the_shifts": "The blank only adds HfO₂ to HfO₂, which should shift nothing, yet its vacuum step lies 0.26 ± 0.05 V from that of the stack with no layer, for an unknown cause. So the zero of these shifts is unsure by about that much, and those from the blank were mostly more negative than the measured ones.", "threshold_shift_of_all_cells_V": {"mean": -0.546, "standard_error": 0.064, "cells": 127, "mean_from_the_stack_with_no_layer": -0.279}, "r2SCAN": {"vacuum_step_hafnia_less_silica_eV": -1.237, "slab_gap_eV": 1.822, "highest_filled_state_shares": {"Si": 0.0, "O": 0.95, "Hf": 0.04, "Ce": 0.0, "Pm": 0.0}, "lowest_empty_state_shares": {"Si": 0.0, "O": 0.03, "Hf": 0.0, "Ce": 0.97, "Pm": 0.0}, "threshold_shift_V": -0.629, "largest_force_left_eV_per_angstrom": 0.943, "dopants": {"Ce": {"effective_coordination_number": 5.59, "oxygen_bond_angstrom": 2.227, "share_of_its_oxygens_on_Si": 0.5, "share_of_its_oxygens_on_Hf": 0.67}, "Pm": {"effective_coordination_number": 5.46, "oxygen_bond_angstrom": 2.354, "share_of_its_oxygens_on_Si": 0.61, "share_of_its_oxygens_on_Hf": 0.46}}, "Si_O_Si_bridges": 39, "oxygens_on_one_Si": 18, "O_O_bonds": 0}, "structure_from_the_learned_potentials": {"cell_angstrom": [10.5, 10.5, 29.0], "elements": "Si O O O O Si O Si O O O O O O O O Si O O O O Si Si O Si Si Si Si O O O O O O O O O Si O O O Si Si O O O Si O Si Si Si Si O O Si O O O O O O O Si Si O O Si Si O Si O O O O O O O Hf O O O O O O Hf Hf Hf Hf Hf Hf Hf O O Hf Hf Hf Hf Hf Hf Hf Hf Hf Hf O O O O O Hf O O O Hf O O Hf O O O O O O O O O O O O O Hf O O Hf O O O O O Hf O O O O O O O Ce O O Ce O Pm O O O Pm Pm O O O O Pm Pm O Pm", "tags": "000001100110010111111111100010001000000110111110011101001001010011111110221112121112121112222121111112212212211121221112221222122211222211122112111111111111111111111", "positions_angstrom": [[9.438, 1.567, 7.3], [3.667, 6.087, 7.46], [10.252, 8.343, 5.68], [7.912, 2.169, 7.453], [0.241, 3.894, 8.581], [10.485, 9.17, 11.803], [6.553, 9.789, 13.304], [0.986, 3.529, 7.208], [6.335, 0.138, 7.215], [3.381, 4.033, 10.93], [5.544, 7.898, 11.803], [3.45, 8.221, 8.983], [4.907, 9.695, 5.323], [1.4, 2.176, 10.627], [9.073, 8.654, 8.179], [2.881, 7.399, 13.724], [2.546, 8.917, 13.268], [5.976, 2.321, 11.749], [1.257, 5.838, 10.178], [3.962, 9.654, 12.882], [1.582, 8.772, 11.967], [6.268, 6.817, 10.773], [6.922, 0.251, 14.637], [9.759, 9.002, 13.223], [10.41, 5.109, 9.645], [6.342, 1.71, 7.57], [2.511, 9.424, 8.393], [1.383, 8.343, 5.883], [5.693, 10.337, 10.862], [2.467, 2.821, 7.33], [5.47, 8.047, 7.263], [5.261, 2.635, 6.754], [3.77, 5.084, 13.511], [9.355, 0.16, 6.52], [1.267, 4.969, 6.534], [10.402, 2.577, 6.444], [9.43, 6.233, 8.92], [3.481, 10.419, 5.735], [10.253, 1.352, 8.694], [1.746, 10.292, 9.48], [5.236, 6.485, 9.542], [2.72, 5.62, 6.213], [6.207, 5.667, 16.052], [9.616, 4.582, 11.014], [6.126, 1.846, 9.148], [6.601, 5.611, 11.755], [2.923, 2.488, 11.154], [7.583, 8.795, 5.934], [6.082, 9.27, 6.399], [5.458, 1.433, 10.537], [5.404, 9.472, 12.172], [8.987, 7.68, 9.457], [2.229, 6.995, 5.449], [10.338, 0.171, 11.167], [9.071, 9.065, 6.59], [2.196, 9.582, 5.164], [9.618, 6.059, 13.401], [1.453, 8.596, 7.489], [3.56, 4.339, 5.547], [7.504, 7.61, 10.096], [3.37, 10.364, 7.375], [9.932, 8.162, 10.666], [4.518, 7.212, 8.272], [3.714, 2.834, 6.233], [9.376, 3.54, 13.608], [1.119, 4.518, 12.727], [9.012, 2.316, 14.668], [10.013, 4.72, 12.594], [10.235, 1.287, 14.55], [0.657, 0.9, 9.962], [3.863, 1.533, 10.263], [3.457, 1.497, 5.304], [0.243, 9.822, 21.809], [3.747, 2.048, 22.017], [9.067, 8.695, 20.101], [2.204, 1.495, 16.322], [5.538, 0.715, 20.05], [7.246, 0.576, 23.398], [3.634, 8.784, 18.159], [7.242, 9.822, 21.811], [5.566, 0.533, 15.421], [3.742, 3.306, 18.259], [1.95, 3.439, 20.137], [5.494, 6.983, 23.829], [7.202, 4.743, 19.685], [3.745, 0.574, 23.396], [8.952, 2.175, 18.353], [0.219, 10.109, 19.662], [1.97, 7.38, 18.35], [1.994, 8.413, 22.294], [8.994, 3.166, 22.313], [8.992, 4.54, 23.783], [1.995, 1.726, 23.833], [3.319, 6.043, 15.372], [5.494, 8.413, 22.293], [1.992, 2.14, 18.221], [5.531, 2.108, 18.599], [7.297, 10.08, 19.692], [9.071, 7.52, 18.288], [3.661, 4.752, 19.679], [3.74, 10.083, 19.741], [7.243, 5.832, 23.408], [3.743, 5.833, 23.407], [5.462, 8.727, 20.146], [8.993, 6.982, 23.829], [5.492, 9.787, 23.76], [3.983, 0.823, 18.082], [1.992, 4.54, 23.782], [5.495, 3.165, 22.314], [1.978, 0.733, 19.701], [7.235, 0.926, 18.118], [9.004, 0.751, 19.922], [0.244, 5.832, 23.407], [1.96, 5.95, 19.895], [3.742, 4.573, 21.828], [0.245, 0.576, 23.397], [0.244, 8.747, 18.104], [5.475, 3.394, 20.196], [1.977, 8.701, 20.11], [0.243, 4.574, 21.827], [5.494, 4.541, 23.782], [7.244, 4.574, 21.827], [0.044, 0.862, 17.92], [0.244, 2.051, 22.018], [8.997, 9.785, 23.762], [1.993, 6.982, 23.827], [5.497, 5.877, 19.862], [3.744, 7.296, 22.012], [0.243, 7.296, 22.01], [8.994, 8.412, 22.294], [0.299, 3.449, 18.13], [3.622, 6.088, 18.018], [1.996, 3.165, 22.314], [8.995, 1.725, 23.835], [7.244, 7.296, 22.011], [7.246, 2.05, 22.019], [9.005, 2.929, 16.176], [1.809, 4.758, 15.582], [0.262, 4.778, 19.679], [5.497, 1.725, 23.836], [1.995, 9.787, 23.762], [0.252, 6.152, 18.036], [8.831, 5.958, 19.598], [3.739, 9.821, 21.809], [5.339, 7.112, 15.9], [8.055, 9.844, 15.325], [5.439, 7.423, 18.335], [7.339, 8.623, 18.216], [9.013, 3.433, 20.093], [2.688, 5.83, 11.76], [4.991, 4.633, 15.795], [5.831, 3.948, 13.219], [3.116, 2.14, 12.718], [7.553, 1.728, 14.224], [2.198, 7.53, 16.313], [1.768, 2.662, 14.346], [3.665, 10.095, 16.08], [9.191, 7.436, 16.186], [1.927, 9.848, 14.426], [6.955, 5.854, 17.534], [7.176, 3.376, 18.247], [10.39, 9.758, 15.723], [7.992, 7.639, 13.98], [7.317, 5.477, 14.9], [10.045, 5.228, 15.911]]}, "structure_after_r2SCAN": {"cell_angstrom": [10.5, 10.5, 29.0], "elements": "Si O O O O Si O Si O O O O O O O O Si O O O O Si Si O Si Si Si Si O O O O O O O O O Si O O O Si Si O O O Si O Si Si Si Si O O Si O O O O O O O Si Si O O Si Si O Si O O O O O O O Hf O O O O O O Hf Hf Hf Hf Hf Hf Hf O O Hf Hf Hf Hf Hf Hf Hf Hf Hf Hf O O O O O Hf O O O Hf O O Hf O O O O O O O O O O O O O Hf O O Hf O O O O O Hf O O O O O O O Ce O O Ce O Pm O O O Pm Pm O O O O Pm Pm O Pm", "tags": "000001100110010111111111100010001000000110111110011101001001010011111110221112121112121112222121111112212212211121221112221222122211222211122112111111111111111111111", "positions_angstrom": [[9.438, 1.567, 7.3], [3.667, 6.087, 7.46], [10.252, 8.343, 5.68], [7.912, 2.169, 7.453], [0.241, 3.894, 8.581], [10.42, 9.173, 11.764], [6.513, 9.918, 13.116], [0.986, 3.529, 7.208], [6.335, 0.138, 7.215], [3.362, 3.912, 10.796], [5.638, 7.85, 11.838], [3.45, 8.221, 8.983], [4.907, 9.695, 5.323], [1.363, 2.145, 10.645], [9.073, 8.654, 8.179], [2.946, 7.273, 13.518], [2.51, 8.792, 13.189], [5.815, 2.18, 11.737], [1.338, 5.873, 10.029], [3.914, 9.588, 12.803], [1.507, 8.744, 11.918], [6.243, 6.729, 10.763], [6.878, 0.575, 14.283], [9.669, 9.114, 13.175], [10.466, 5.156, 9.57], [6.342, 1.71, 7.57], [2.511, 9.424, 8.393], [1.383, 8.343, 5.883], [5.595, 10.222, 10.686], [2.467, 2.821, 7.33], [5.47, 8.047, 7.263], [5.261, 2.635, 6.754], [3.736, 4.883, 13.358], [9.355, 0.16, 6.52], [1.267, 4.969, 6.534], [10.402, 2.577, 6.444], [9.43, 6.233, 8.92], [3.481, 10.419, 5.735], [10.253, 1.352, 8.694], [1.724, 10.268, 9.482], [5.153, 6.467, 9.567], [2.72, 5.62, 6.213], [6.286, 5.831, 15.718], [9.636, 4.656, 10.902], [6.128, 1.851, 9.143], [6.429, 5.446, 11.661], [2.934, 2.37, 11.071], [7.583, 8.795, 5.934], [6.082, 9.27, 6.399], [5.395, 1.348, 10.465], [5.358, 9.443, 12.061], [8.951, 7.659, 9.435], [2.229, 6.995, 5.449], [10.27, 0.161, 11.118], [9.071, 9.065, 6.59], [2.196, 9.582, 5.164], [9.522, 6.336, 13.174], [1.453, 8.596, 7.489], [3.56, 4.339, 5.547], [7.458, 7.504, 10.04], [3.37, 10.364, 7.375], [9.844, 8.146, 10.669], [4.518, 7.212, 8.272], [3.714, 2.834, 6.233], [9.57, 3.769, 13.417], [1.138, 4.917, 12.596], [9.0, 2.544, 14.369], [10.023, 5.021, 12.423], [10.174, 1.461, 14.247], [0.633, 0.876, 9.95], [3.808, 1.422, 10.119], [3.457, 1.497, 5.304], [-0.003, 10.131, 21.258], [3.501, 2.357, 21.466], [8.824, 8.995, 19.565], [2.058, 1.777, 15.787], [5.296, 1.023, 19.553], [7.0, 0.885, 22.846], [3.287, 9.05, 17.394], [6.996, 10.131, 21.259], [5.511, 1.109, 14.896], [3.499, 3.568, 17.742], [1.721, 3.742, 19.616], [5.248, 7.292, 23.277], [6.974, 5.074, 19.16], [3.499, 0.884, 22.845], [8.719, 2.473, 17.831], [0.002, 10.388, 19.103], [1.693, 7.595, 17.734], [1.748, 8.722, 21.742], [8.748, 3.476, 21.762], [8.746, 4.85, 23.231], [1.749, 2.035, 23.282], [3.183, 5.893, 15.154], [5.248, 8.722, 21.742], [1.713, 2.454, 17.668], [5.312, 2.407, 18.099], [7.054, 10.404, 19.157], [8.759, 7.739, 17.869], [3.454, 5.029, 19.124], [3.473, 10.328, 19.148], [6.997, 6.142, 22.856], [3.497, 6.142, 22.856], [5.15, 9.012, 19.538], [8.747, 7.291, 23.277], [5.246, 10.096, 23.209], [3.844, 1.068, 17.545], [1.746, 4.85, 23.231], [5.249, 3.474, 21.763], [1.761, 1.035, 19.13], [6.994, 1.233, 17.609], [8.784, 1.027, 19.379], [-0.002, 6.141, 22.855], [1.784, 6.245, 19.274], [3.496, 4.882, 21.277], [-0.001, 0.885, 22.845], [0.019, 8.986, 17.579], [5.23, 3.728, 19.662], [1.772, 8.996, 19.548], [-0.003, 4.883, 21.276], [5.248, 4.85, 23.23], [6.998, 4.884, 21.276], [-0.156, 1.14, 17.386], [-0.002, 2.36, 21.466], [8.751, 10.094, 23.21], [1.747, 7.291, 23.275], [5.233, 6.2, 19.236], [3.498, 7.605, 21.46], [-0.003, 7.605, 21.458], [8.748, 8.721, 21.742], [0.087, 3.749, 17.639], [3.425, 6.334, 17.324], [1.75, 3.474, 21.762], [8.749, 2.034, 23.284], [6.998, 7.605, 21.459], [7.0, 2.36, 21.468], [8.856, 3.187, 15.823], [1.787, 4.543, 15.356], [0.01, 5.046, 19.198], [5.251, 2.034, 23.284], [1.749, 10.097, 23.21], [-0.113, 6.412, 17.67], [8.588, 6.281, 19.305], [3.493, 10.13, 21.257], [5.519, 7.296, 15.43], [7.933, 10.206, 15.11], [5.198, 7.758, 17.7], [7.069, 8.935, 17.706], [8.787, 3.726, 19.559], [2.884, 5.796, 11.522], [5.067, 4.773, 15.625], [5.806, 3.863, 13.175], [3.086, 1.997, 12.633], [7.592, 1.994, 13.763], [1.488, 7.072, 15.767], [1.509, 2.861, 13.857], [3.594, 10.703, 15.503], [9.012, 7.714, 15.773], [1.878, 9.636, 14.399], [7.001, 6.211, 17.205], [6.945, 3.683, 17.742], [10.211, 9.944, 15.375], [7.836, 7.84, 13.867], [7.368, 5.545, 14.576], [10.226, 5.648, 15.505]]}, "notes_on_the_results": {"known_limit": "Where our DFT code holds a lanthanide's 4f shell in the core, it uses pslibrary's PAW files with an added f projector. That projector was set by agreement with VASP, so a repeat in VASP isn't wholly independent. "}, "run_times": ["melt and quench of 2 cells with the learned potential PET-MAD, 64 runs (165 atoms): 2,588 to 6,067 s each on 4 vCPUs (AMD EPYC, Intel Xeon).", "r²SCAN relaxation in our DFT code, 128 runs (165 atoms): 529 to 2,604 s each on 16 vCPUs (AMD EPYC, Intel Xeon).", "HSE06 single point in our DFT code, 4 runs (165 atoms): 817 to 1,322 s each on 16 vCPUs (AMD EPYC, Intel Xeon)."]}